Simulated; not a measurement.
{"film": "NiAl", "face": "NiAl(100)", "precursor": "NiCl2", "co_reactants": ["AlH3(N(CH3)3)"], "about": "A calculated cycle of thermal atomic layer deposition (ALD), in growth on one face of the film itself, so it says nothing of nucleation on another material. Its values are calculated, and use a measurement only where they say so. The precursor and the process may never have been tried, and volatility wasn't calculated. * marks an adsorbed species, (g) a gas and (s) a solid. Formulas show which atoms are joined, and no multiple bonds.", "caveat": "In rev-vdW-DF2's tests of this slab with Cl, CO and an adatom, a finer k-mesh than the energies' moved an energy of adsorption by up to 0.02 eV (1.4%), a wider cell (where the site was the same) by 0.007 eV (0.4%), and more held layers by 0.03 eV (1.9%), where the percentages are of those energies' mean size.", "series": ["Thermal ALD on NiAl(100) with AlH3(N(CH3)3), in which the metal's precursor changes", "Thermal ALD on NiAl(100) from NiCl2, in which the co-reactant changes", "Thermal ALD from NiCl2 and AlH3(N(CH3)3), in which the film or its face changes"], "conditions": "NiCl2 at 10 Pa for 2 s, then AlH3(N(CH3)3) at 100 Pa for 10 s, each followed by 5 s in vacuum. Single NiCl2 units are in equilibrium with larger molecules, which are taken to land as such units with no barrier.", "method": {"slab": "The slab was cut from the crystal at rev-vdW-DF2's lattice (a = 2.881 Å), and is 8.6 Å thick, with its lowest 57% of atoms held and Al outermost. In rev-vdW-DF2 its surface energy is 26% above that of the lowest face that was tried, (110), at chemical potentials midway between those of the film's equilibria with its two neighbouring solids.", "dft": "Plane-wave PAW DFT in our DFT code. Each adsorbed fragment and each step was calculated alone on a slab about 11 to 14 Å wide. Learned potentials proposed poses and paths, and rev-vdW-DF2 gave the structures and the adsorbates' harmonic vibrations. r²SCAN+rVV10, optB88-vdW and RPBE are single points on those. optB88-vdW is close kin to rev-vdW-DF2, so their agreement shows little. RPBE has no dispersion, and can leave a molecule unbound on those structures, which acts as a false barrier to its landing, so its kinetics means little for bulky precursors.", "network": "The steps were listed by rule: the loss of each ligand, the scissions of small fragments, chosen transfers of H and of ligands, and the ways to volatile products. A step outside that list may be faster. A metal complex or silane that any of our cycles doses is taken only in the pose in which it lands, even where a step makes it on the face. Some have a form that is lower by 0.2 to about 2 eV, so such a step can be far too slow. A larger ligand breaks down only by the one or two routes that a rough search with the learned potential PET-MAD found easiest, and takes H in one order. That choice matters: for one Ru precursor, adding other cycles' carbon fragments cut the growth 7 to 600 times, and the precursor's own deposition thousands of times. The co-reactant by itself runs on all this cycle's steps, which depend on the precursor's ligands, so its own deposit, and whether growth counts as self-limited, can differ greatly between cycles on one face.", "rates": "Harmonic transition-state theory, on the adsorbates' own modes less a saddle's lowest, with those under 50 cm⁻¹ raised to that, and ideal gases with their full entropy. There's no tunnelling, and equivalent paths count once. Diffusion and a molecule's landing in its adsorbed state are assumed to have no barrier. An atom joins or leaves a solid, with no barrier, as a bare adatom. On a flat face a lone one usually lies well above the solid, so the last ligand may leave more easily at a real step or island. A metal atom can also do so with one of the face's O, as at a kink, and in a further run with one halogen. Either can give etching, which may or may not be real. Where DFT's layers of a compound film's own elements, or of Al or Zn, gather into islands, atoms also pass straight between those and the solids, which can speed etching as well as growth, though a step's values are a lone adatom's. Other atoms first have to leave theirs.", "simulation": "Our own mean-field rate equations, with 15 sites a nm² and nothing fitted to measurements, ran from the clean face for up to 100 cycles. Residues can go on building up for thousands, so even a growth that isn't marked as still changing may later fall, or stop. By-products never return, one with a metal, Si or B but no C or H leaves no faster than its vapour pressure in that functional allows (where it isn't also a reactant, and the calculated solids and 100 Pa of O2 can make it up; RPBE's is often many powers of ten above the others', and can give false etching), and the face keeps its structure. In a cycle, residues stay on top and block the face, and a solid that their chemical potentials favour is only noted. The precursor was also run by itself, on the steps that all its cycles on this face share, and once more with its metal's carbides, nitrides, oxides and phosphides free to grow and one atomic layer of the film within reach. Any carbon of its own can also become graphite, with no barrier, in a third such run, and in no other. In those three its own O, and its N except on a nitride, are crowded as its other fragments are. No other solid has a surface of its own, so the model can miss the growth of an oxide that ends a real window. The cycles ended sooner only where they repeated exactly, or were very slow to integrate. Any others are marked as still changing if their deposit varied by over 5% plus 0.005 atoms a nm² in the last 30, unless they swing. A swing's mean can depend on the time steps. The metal and each calculated compound of the film's two elements can grow, with no barrier to nucleation or to mixing, though a bare metal atom reaches a compound only through its pure solid, and one atomic layer of the earlier film can react in each cycle, or in the whole of a reactant's run by itself. Many windows rest on that depth. Bare foreign adatoms that are under 1e-20 a site name no solid, unless the face also holds islands of them, or bare carbon chains.", "crowding": "A fragment's binding weakens as in DFT's layers of it, or of one with the same two or more atoms other than H, and steeply beyond the densest, which a small cell can make too sharp for a large ligand. Any other, and NH3, is raised by the layer's spreading pressure times its van der Waals footprint, and if it's volatile by at most its binding. Any attraction in DFT's layers is left out, unless single atoms gather into islands. A gas with a calculated vapour pressure counts as volatile above 1e-4 Pa, a sharp switch that can itself start or stop the growth. Only this cycle's own layers lend their curves, so another cycle on this face may crowd the same fragment differently. A molecule that may lie on top of the layer takes almost no room, so one that evaporates slowly can pile up past a layer. A metal complex's saddle is raised as its reactants are, and any other by the mean of its two sides. There are no hydrogen bonds between unlike species, so NH3 and H2O are hindered too much. In 5678 of our rev-vdW-DF2 calculations of a fragment or a saddle in a layer of another, made after this rule was chosen, the mean rise was 0.52 eV, and 0.80 eV by this rule, whose mean error was 0.50 eV (77% of the rises' mean size). 40% of those layers were of O, CO, Cl or F, and 75% on pure metals. A full layer can jam, since a step's products need their whole size in it, which can give a false lack of growth. Growth can be very sensitive to those sizes: making one residue 7% smaller cut one cycle's a hundredfold, and giving fragments that differ only in H their own sizes, in place of one, moved some onsets by over 200 K, in several functionals alike. The model also assumes that H crowds only H, that bare metal atoms crowd only each other, that a co-reactant's own O, N, halogen, Si, B, Al or Zn species crowd only each other (but for O beside a halide or oxide precursor), and that all the rest crowd each other. In DFT's layers those groups do crowd each other. The assumption stands in for a real layer's defects and for reactions on top of it, so the groups' amounts can add up to more than a real face holds. One further run has a single group. Where a layer was calculated in two cells, and its lone fragment binds more strongly in the wider one than in the narrower, that gain is left out, as is any smaller repulsion. Once off its Al, the alane's amine is crowded with the precursor's residues, on its own layer's curve, but is raised by at most its binding."}, "checks_against_measurements": ["This model missed our pass mark against published processes (70% of each outcome right, and temperatures within 50 K, better than guessing their median and 75% in order). So did an earlier version, whose cases guided its changes. It ran at its own doses, on flat faces, and is fitted to no case, but wasn't built blind to any. Growth counted, self-limited or not, at any temperature that the paper tried, unless one foreign solid stayed favoured. The figures are rev-vdW-DF2's. Its new cases are too few for a pass. Of 6 processes that grew the metal, it grew it in 3, but all of those are just old cases with one more dose. In 6 that grew an oxide or a nitride, it grew no metal, but nothing else either. For 7 precursors, its temperatures of decomposition were a mean 219 K from the published ones (42% of the absolute temperature; +162 K with its sign), or 120 K (23%; +40 K) if their carbon can become graphite, against 85 K for guessing their median. Many of the published ones are only upper bounds, and one is disputed. On the old cases, which are no test of the changes, it grew the metal in 19 of the 24 that did (RPBE in 4, and rev-vdW-DF2 in 2 if every adsorbate crowds every other), and wrongly in 3 of the 11 that didn't. It was off by 78 K (16%; +58 K) in 18 lowest reported temperatures of growth, against 47 K for guessing, and by 267 K (50%; +255 K) in 8 of decomposition, or 126 K (24%; +37 K) with graphite, against 86 K. Temperatures outside 50 to 650 °C count as those ends, and without graphite 9 of the 15 precursors didn't decompose below 650 °C. Most of the processes that grew the metal burn the ligands of Ru, Rh or Ir, and none confirms the model's growth from a chloride, or of a silicide or an aluminide.", "The model also missed our pass mark on published processes for Co, Cu, Ni, Pt, W and four nitrides, with no silicide or aluminide among them. They were listed beforehand, but the model was then changed after runs on closely related cycles, and a few weren't calculated. In rev-vdW-DF2 it grew the metal in 13 of 15 that did (7 if every adsorbate crowds every other, and 4 in RPBE), though two of those were only a Cu precursor's own decomposition. The count stayed at 13 until more of nitrogen's steps were added, which made it 14, but that came after these results had been seen, so the gain is no test. It grew the metal in just 2 of 12 more that had been set aside as poorer tests. It grew a conducting nitride in 2 of 10 that did, and only from 450 °C. Of 28 that gave an oxide, another nitride or nothing, it wrongly grew the conductor in 11 (4 with that crowding), and nothing in 14. With O₂ or O₃ as the only co-reactant, all 12 processes of Co, Cu, Ni and W really gave oxides, but it gave the metal in 7. It was off by a mean 122 K (23% of the absolute temperature; +89 K with its sign) in 11 lowest reported temperatures of growth, most of all on the nitrides, against 79 K for guessing their median. In 11 temperatures of decomposition, many only bounds and none on Cu or Ni, it was off by 264 K (51%; +264 K), or 135 K (26%; +84 K) with graphite, against 66 K. Those figures count as 650 °C the 2 that didn't grow below that, and the 7 that didn't decompose (1 with graphite).", "Against the tabulated enthalpies of 26 whole reactions of 12 precursors (halides, carbonyls and RuO₄), for each molecule of precursor, the mean absolute error was 1.57 eV (47% of the mean size) in rev-vdW-DF2, 1.59 (47%) in r²SCAN+rVV10, 1.94 (57%) in optB88-vdW and 1.76 (52%) in RPBE. Every one was too far uphill in every method, so the methods' spread doesn't show this error. VASP repeated three of them in all but RPBE, and was a further 0.05 to 0.36 eV uphill (2% to 13% of the error). In rev-vdW-DF2, 93 differences between them of over 0.3 eV (5.1 on average) were 15% off, and 95% had the right sign. So rev-vdW-DF2 missed our pass mark (0.5 eV and 15%). For 3 that burn two precursors' ligands, the mean absolute error was 5.53 eV (8.9% of the mean size) in rev-vdW-DF2, 4.46 (7.1%) in r²SCAN+rVV10, 5.67 (9.1%) in optB88-vdW and 4.88 (7.8%) in RPBE. So rev-vdW-DF2 missed our pass mark (the same).", "Against 15 barriers of small molecules on Ru, Rh, Ir and NiAl, derived from measurements (three are those of functionals that match molecular beams, one of them RPBE), the mean absolute error was 0.41 eV (46% of the mean size) in rev-vdW-DF2, 0.50 (55%) in r²SCAN+rVV10, 0.35 (39%) in optB88-vdW and 0.16 (18%) in RPBE. On average rev-vdW-DF2 put the 7 from the gas 0.56 eV (77%) too low, the 5 splittings on the surface 0.29 eV (31%) too low and the 3 recombinations 0.28 eV (22%) too high. In rev-vdW-DF2, 29 differences between them of over 0.2 eV (0.87 on average) were 58% off, and 86% had the right sign. So rev-vdW-DF2 missed our pass mark (0.2 eV and 25%, with differences under 50% off and 85% right in sign). RPBE met it. Trends between faces are barely tested. No measured case had a halogen, a precursor or a large ligand, or was on Mo or a silicide.", "Against 9 binding energies of H, O and small molecules on Ru, Rh and Ir, derived from measurements, the mean absolute error was 0.33 eV (29% of the mean size) in rev-vdW-DF2, 0.49 (43%) in r²SCAN+rVV10, 0.33 (29%) in optB88-vdW and 0.29 (25%) in RPBE. In rev-vdW-DF2, all of them were too strong. RPBE's error is mostly that of NH₃ and two alkanes, which it binds too weakly or not at all. In rev-vdW-DF2, 7 differences between them of over 0.2 eV (0.61 on average) were 25% off, and 100% had the right sign. So rev-vdW-DF2 missed our pass mark (0.2 eV and 25%, with differences under 50% off and 85% right in sign). Trends between faces are barely tested. No measured case had a halogen, a precursor or a large ligand, or was on Mo or a compound."], "this_network": {"fragments": 63, "steps": {"with a saddle": 93, "with no saddle on their lowest proposed path": 1, "with an estimated top": 5, "dropped, since a fragment of theirs falls apart by itself": 2, "left out for want of a value": 1}, "layers": 16, "left_out": ["AlCl* + H* → Al* + HCl*"]}, "how_steps_are_given": "Each functional's list is the reaction energy and the barrier (electronic, in eV), and log10 of the rate constant per second at 200, 300 and 400 °C. All are for the bare face, and count from reactants that lie apart, so crowding changes them. A rate is the constant times each reactant's coverage, and a landing's is for one site at its dose's pressure. The bonds and the prefactor are rev-vdW-DF2's, and the prefactor goes with the electronic barrier at 300 °C. The lists of fastest steps rank only scissions, chosen transfers and desorption, and not additions or most other reverse steps, which may be faster.", "cycle": {"simulation": "rev-vdW-DF2's at 50 °C", "outcome": "growth; the co-reactant by itself, from the clean face, goes on depositing its own metal", "its mean cycle's balance for each Ni atom, to two figures, without traces but with side reactions, which an endless supply of gas can make huge": "1.4 AlH3(N(CH3)3)(g) + 0.52 [NiCl2]2(g) → 0.99 NiAl(s) + 0.31 AlCl3(g) + 0.067 AlHCl2(g) + 1.4 N(CH3)3(g) + 1.6 H2(g) + 0.94 HCl(g)", "doubt": "For its gases to leave at 50 °C, the model's crowding has to weaken their binding: HCl's by at least 1.5 eV and AlCl3's by at least 1.5 eV. On a real face they may stay, or react in another way.", "route": "One closed route along that cycle's net flows, for one unit of NiAl. Others run beside it, so its net reaction needn't be the balance.", "net": {"reaction": "AlH3(N(CH3)3)(g) + 1/2 [NiCl2]2(g) → NiAl(s) + N(CH3)3(g) + 1/2 H2(g) + 2 HCl(g)", "electronic energy, and free energy at 200, 300 and 400 °C with each gas at 1 bar, in eV": {"rev-vdW-DF2": [-2.19, -3.26, -3.47, -3.68], "r²SCAN+rVV10": [-1.82, -2.89, -3.1, -3.32], "optB88-vdW": [-1.83, -2.9, -3.12, -3.33], "RPBE": [-2.11, -3.18, -3.39]}, "by_other_methods": {"about": "Enthalpy at 298 K, partly from measurement. The gases and the solid's free atoms are in each method, in Gaussians, with rev-vdW-DF2's vibrations. The atoms condense by their elements' measured enthalpies of sublimation (CRC Handbook, 2000), and a compound forms from its elements in rev-vdW-DF2. It has no spin–orbit coupling, whose lowering of a heavy atom would put deposition further downhill. No rate or simulation uses it. Against the tabulated enthalpies of 12 reductions of gaseous halides and oxides by H₂, the mean absolute error was 0.46 eV (20% of the mean size) in ωB97M-V, 0.55 (23%) in ωB97M(2) and 0.35 (15%) in CCSD(T). So ωB97M-V missed our pass mark (0.5 eV and 15%). On the 26 reactions by which the slabs' methods were checked, the mean absolute error was 0.72 eV (21% of the mean size) in ωB97M-V, 0.85 (25%) in ωB97M(2) and 0.32 (9.4%) in CCSD(T). On the 3 that burn ligands, the mean absolute error was 1.68 eV (2.7% of the mean size) in ωB97M-V, 1.68 (2.7%) in ωB97M(2) and 0.32 (2.1%) in CCSD(T) (on the 1 that gave a value). No scored case had Rh or Ir. The double hybrid ωB97M(2) can break down on Ni and Co complexes: it gives 4.0 eV for Ni(CO)4 → Ni + 4 CO, over twice CCSD(T)'s 1.9. No scored case had Co.", "enthalpy_at_25_°C_eV": {"ωB97M-V": -1.71, "ωB97M(2)": -1.51}}}, "doses": [{"dose": "NiCl2", "sum": "1/2 [NiCl2]2(g) → NiCl2*", "steps": [{"step": "[NiCl2]2(g) → 2 NiCl2*", "times": "1/2", "rev-vdW-DF2": [-9.99, 0.0, 3.5, 2.4, 1.1], "r²SCAN+rVV10": [0.0], "optB88-vdW": [-10.05, 0.0, 3.4, 2.2, 0.9], "RPBE": [-8.23, 0.0, 0.0, -1.1, -2.0]}]}, {"dose": "AlH3(N(CH3)3)", "sum": "AlH3(N(CH3)3)(g) + NiCl2* → NiAl(s) + N(CH3)3(g) + 1/2 H2(g) + 2 HCl(g)", "steps": [{"step": "AlH3(N(CH3)3)(g) → AlH3(N(CH3)3)*", "rev-vdW-DF2": [-2.79, 0.0, 4.9, 4.9, 4.9], "r²SCAN+rVV10": [-3.17, 0.0, 4.9, 4.9, 4.9], "optB88-vdW": [-2.75, 0.0, 4.9, 4.9, 4.9], "RPBE": [-1.94, 0.0, 4.9, 4.9, 4.9]}, {"step": "AlH3(N(CH3)3)* → AlH3* + N(CH3)3*", "rev-vdW-DF2": [0.12, 1.04, 3.9, 5.7, 7.0], "r²SCAN+rVV10": [0.23, 1.27, 1.5, 3.7, 5.3], "optB88-vdW": [0.12, 1.02, 4.1, 5.9, 7.1], "RPBE": [0.3, 0.79, 6.5, 7.9, 8.8], "bonds_at_the_saddle": "Al–N 3.63 Å", "log10_prefactor": 14.9}, {"step": "N(CH3)3* → N(CH3)3(g)", "rev-vdW-DF2": [1.19, 1.19, 5.3, 7.2, 8.6], "r²SCAN+rVV10": [1.28, 1.28, 4.3, 6.4, 7.9], "optB88-vdW": [1.25, 1.25, 4.6, 6.7, 8.2], "RPBE": [0.35, 0.35, 13.0, 13.1, 13.1], "log10_prefactor": 17.7}, {"step": "AlH3* → AlH2* + H*", "rev-vdW-DF2": [-0.01, 0.4, 9.6, 10.3, 10.8], "r²SCAN+rVV10": [0.04, 0.5, 8.5, 9.4, 10.1], "optB88-vdW": [-0.06, 0.4, 9.6, 10.3, 10.8], "RPBE": [-0.16, 0.39, 9.7, 10.4, 10.9], "bonds_at_the_saddle": "Al–H 2.92 Å", "log10_prefactor": 13.8}, {"step": "NiCl2* → NiCl* + Cl*", "rev-vdW-DF2": [-0.15, 0.16, 10.9, 11.2, 11.5], "r²SCAN+rVV10": [-0.08, 0.22, 10.3, 10.8, 11.0], "optB88-vdW": [-0.17, 0.16, 11.0, 11.3, 11.5], "RPBE": [-0.2, 0.15, 11.1, 11.3, 11.5], "bonds_at_the_saddle": "Ni–Cl 2.92 Å", "log10_prefactor": 12.7}, {"step": "AlH2* → AlH* + H*", "rev-vdW-DF2": [-0.29, 0.29, 9.9, 10.4, 10.7], "r²SCAN+rVV10": [-0.25, 0.37, 9.1, 9.7, 10.2], "optB88-vdW": [-0.33, 0.31, 9.7, 10.2, 10.6], "RPBE": [-0.35, 0.41, 8.6, 9.3, 9.8], "bonds_at_the_saddle": "Al–H 2.90 Å", "log10_prefactor": 13.0}, {"step": "NiCl* → Ni* + Cl*", "rev-vdW-DF2": [-0.03, 0.32, 9.2, 9.8, 10.2], "r²SCAN+rVV10": [0.07, 0.41, 8.3, 9.0, 9.5], "optB88-vdW": [-0.06, 0.31, 9.3, 9.9, 10.3], "RPBE": [-0.04, 0.34, 9.0, 9.6, 10.1], "bonds_at_the_saddle": "Ni–Cl 2.93 Å", "log10_prefactor": 12.6}, {"step": "AlH* → Al* + H*", "rev-vdW-DF2": [-0.28, 0.42, 8.7, 9.4, 10.0], "r²SCAN+rVV10": [-0.34, 0.47, 8.2, 9.1, 9.7], "optB88-vdW": [-0.27, 0.46, 8.3, 9.1, 9.7], "RPBE": [-0.15, 0.58, 7.0, 8.1, 8.8], "bonds_at_the_saddle": "Al–H 2.79 Å", "log10_prefactor": 13.2}, {"step": "Cl* + H* → HCl(g)", "times": "2", "note": "No minimum was found for HCl*, whose pieces stand for it.", "rev-vdW-DF2": [2.56, 2.56, -11.8, -7.1, -3.9], "r²SCAN+rVV10": [2.76, 2.76, -13.9, -8.9, -5.4], "optB88-vdW": [2.67, 2.67, -13.0, -8.1, -4.7], "RPBE": [2.1, 2.1, -6.9, -3.1, -0.4], "log10_prefactor": 15.4}, {"step": "2 H* → H2*", "times": "1/2", "rev-vdW-DF2": [1.0, 1.2, 0.7, 2.9, 4.5], "r²SCAN+rVV10": [1.13, 1.35, -0.9, 1.6, 3.4], "optB88-vdW": [1.07, 1.28, -0.2, 2.2, 3.9], "RPBE": [0.84, 1.16, 1.1, 3.3, 4.8], "bonds_at_the_saddle": "H–H 0.83 Å", "log10_prefactor": 13.5}, {"step": "H2* → H2(g)", "times": "1/2", "rev-vdW-DF2": [0.04, 0.04, 11.3, 11.2, 11.1], "r²SCAN+rVV10": [0.03, 0.03, 11.4, 11.3, 11.2], "optB88-vdW": [0.05, 0.05, 11.2, 11.1, 11.0], "RPBE": [0.0, 0.0, 11.7, 11.5, 11.4], "log10_prefactor": 11.5}, {"step": "Ni* → Ni(s)", "reaction_energy_eV": {"rev-vdW-DF2": 0.21, "r²SCAN+rVV10": -0.05, "optB88-vdW": 0.28, "RPBE": 0.38}}, {"step": "1/3 Ni(s) + Al* → 1/3 NiAl3(s)", "times": "3", "reaction_energy_eV": {"rev-vdW-DF2": -0.03, "r²SCAN+rVV10": -0.04, "optB88-vdW": 0.03, "RPBE": -0.04}}, {"step": "5/12 NiAl3(s) → 1/12 Ni5Al3(s) + Al*", "times": "12/5", "reaction_energy_eV": {"rev-vdW-DF2": -0.21, "r²SCAN+rVV10": -0.19, "optB88-vdW": -0.27, "RPBE": -0.19}}, {"step": "3/11 Ni5Al3(s) + Al* → 5/11 Ni3Al4(s)", "times": "11/15", "reaction_energy_eV": {"rev-vdW-DF2": -0.25, "r²SCAN+rVV10": -0.35, "optB88-vdW": -0.21, "RPBE": -0.26}}, {"step": "Ni3Al4(s) → 3 NiAl(s) + Al*", "times": "1/3", "reaction_energy_eV": {"rev-vdW-DF2": -0.03, "r²SCAN+rVV10": 0.0, "optB88-vdW": -0.02, "RPBE": -0.04}}]}]}, "competing_reactions": {"fastest_steps_of_each_reactant_and_ligand": {"NiCl2*": [{"step": "NiCl2* → NiCl* + Cl*", "values": "as above"}, {"step": "AlH3* + NiCl2* → AlH3Cl* + NiCl*", "rev-vdW-DF2": [0.01, 0.52, 7.7, 8.7, 9.4], "r²SCAN+rVV10": [0.08, 0.64, 6.5, 7.7, 8.5], "optB88-vdW": [-0.03, 0.48, 8.2, 9.1, 9.8], "RPBE": [-0.25, 0.47, 8.3, 9.2, 9.8], "bonds_at_the_saddle": "Ni–Cl 3.10 Å, Al–Cl 3.71 Å", "log10_prefactor": 13.3}, {"step": "NiCl2* + AlH2* → AlH2Cl* + NiCl*", "rev-vdW-DF2": [0.04, 0.38, 8.0, 8.7, 9.2], "r²SCAN+rVV10": [0.09, 0.33, 8.6, 9.2, 9.6], "optB88-vdW": [0.03, 0.46, 7.2, 8.0, 8.6], "RPBE": [-0.1, 0.54, 6.3, 7.3, 8.0], "bonds_at_the_saddle": "Ni–Cl 2.40 Å, Al–Cl 2.54 Å", "log10_prefactor": 12.1}, {"step": "NiCl2* → NiCl2(g)", "rev-vdW-DF2": [5.54, 5.54, -41.1, -30.9, -23.8], "r²SCAN+rVV10": [5.37, 5.37, -39.3, -29.5, -22.6], "optB88-vdW": [5.55, 5.55, -41.2, -31.0, -23.9], "RPBE": [4.45, 4.45, -29.5, -21.4, -15.7], "log10_prefactor": 17.7}], "AlH3(N(CH3)3)*": [{"step": "AlH3(N(CH3)3)* → AlH2(N(CH3)3)* + H*", "rev-vdW-DF2": [0.07, 0.52, 8.4, 9.3, 9.9], "r²SCAN+rVV10": [0.14, 0.6, 7.5, 8.5, 9.3], "optB88-vdW": [0.06, 0.53, 8.3, 9.2, 9.8], "RPBE": [0.02, 0.51, 8.5, 9.4, 10.0], "bonds_at_the_saddle": "Al–H 2.87 Å", "log10_prefactor": 13.8}, {"step": "AlH3(N(CH3)3)* → AlH3* + N(CH3)3*", "values": "as above"}, {"step": "AlH3(N(CH3)3)* → AlH3(N(CH3)3)(g)", "rev-vdW-DF2": [2.79, 2.79, -11.0, -6.0, -2.5], "r²SCAN+rVV10": [3.17, 3.17, -15.0, -9.3, -5.3], "optB88-vdW": [2.75, 2.75, -10.6, -5.7, -2.2], "RPBE": [1.94, 1.94, -1.9, 1.5, 3.9], "log10_prefactor": 18.6}], "N(CH3)3*": [{"step": "N(CH3)3* → N(CH3)3(g)", "values": "as above"}, {"step": "N(CH3)3* → CH3N(CH2)CH3* + H*", "rev-vdW-DF2": [-0.71, 1.11, 2.6, 4.4, 5.6], "r²SCAN+rVV10": [-0.79, 1.12, 2.5, 4.3, 5.5], "optB88-vdW": [-0.77, 1.17, 2.0, 3.8, 5.1], "RPBE": [-0.56, 1.29, 0.7, 2.8, 4.2], "bonds_at_the_saddle": "C–H 1.49 Å", "log10_prefactor": 14.1}]}, "the_precursor_alone": {"about": "One dose and purge of the precursor on the clean face at 400 °C, in rev-vdW-DF2's simulation.", "gases_given_off_less_taken_up_per_nm2": {"NiCl2(g)": -22, "Cl2(g)": 7.1, "AlCl3(g)": 4.1, "[NiCl2]2(g)": -0.071}, "left_on_each_nm2": {"Ni*": 12, "Cl*": 6.5, "AlCl3*": 3.1, "NiCl2*": 0.98}, "doubt": "For its gases to leave at 400 °C, the model's crowding has to weaken their binding: Cl2's by at least 3.6 eV. On a real face they may stay, or react in another way.", "one_of_its_routes": "NiCl2(g) → Ni(s) + Cl2(g)", "steps": [{"step": "NiCl2(g) → NiCl2*", "rev-vdW-DF2": [-5.54, 0.0, 3.4, 3.8, 3.8], "r²SCAN+rVV10": [-5.37, 0.0, 3.2, 3.8, 3.8], "optB88-vdW": [-5.55, 0.0, 3.5, 3.8, 3.8], "RPBE": [-4.45, 0.0, 3.9, 3.8, 3.8]}, {"step": "NiCl2* → NiCl* + Cl*", "values": "as above"}, {"step": "NiCl* → Ni* + Cl*", "values": "as above"}, {"step": "2 Cl* → Cl2(g)", "note": "No minimum was found for Cl2*, whose pieces stand for it.", "rev-vdW-DF2": [5.8, 5.8, -45.7, -35.1, -27.7], "r²SCAN+rVV10": [6.28, 6.28, -50.9, -39.3, -31.3], "optB88-vdW": [5.9, 5.9, -46.8, -36.0, -28.4], "RPBE": [5.17, 5.17, -39.0, -29.6, -23.0], "log10_prefactor": 15.9}, {"step": "Ni* → Ni(s)", "values": "as above"}]}, "by_thermodynamics": {"about": "Each reactant's most favourable overall reaction by itself or with the film, whatever its rate, among the calculated solids and this network's gases, by rev-vdW-DF2's free energy at 300 °C.", "NiCl2": {"reaction": "19/6 NiAl(s) + NiCl2(g) → 5/6 Ni5Al3(s) + 2/3 AlCl3(s)", "electronic energy, and free energy at 200, 300 and 400 °C with each gas at 1 bar, in eV": {"rev-vdW-DF2": [-3.9, -2.82, -2.61, -2.4], "r²SCAN+rVV10": [-3.54, -2.46, -2.25, -2.04], "optB88-vdW": [-4.05, -2.97, -2.76, -2.55], "RPBE": [-2.56, -1.48, -1.27, -1.06]}, "agreement": "The functionals agree on the sign at 300 °C, where they differ by up to 1.49 eV, or 67% of its mean size."}, "AlH3(N(CH3)3)": {"reaction": "AlH3(N(CH3)3)(g) → AlN(s) + 3 CH4(g)", "electronic energy, and free energy at 200, 300 and 400 °C with each gas at 1 bar, in eV": {"rev-vdW-DF2": [-4.87, -5.97, -6.21, -6.44], "r²SCAN+rVV10": [-5.29, -6.39, -6.63, -6.86], "optB88-vdW": [-4.94, -6.04, -6.27, -6.5], "RPBE": [-4.98, -6.09, -6.32, -6.55]}, "agreement": "The functionals agree on the sign at 300 °C, where they differ by up to 0.42 eV, or 7% of its mean size."}}, "decomposition_in_the_gas": {"method": "Single points in Gaussian bases in our DFT code, on PBE0-D3(BJ) structures, for the single steps that a search with the learned potential OrbMol-v2 found likeliest. Saddles have transition-state theory's rates, and bonds that break without one a ceiling, from rejoining at every collision. The rates are for 10 Pa of the vapour in 100 Pa of N2, and are forward ones alone, so less is lost where the products rejoin. Surfaces, chains and routes of several steps aren't counted, and can be far faster. Against 5 measured rates of silanes' and aluminium alkyls' eliminations at high pressure, the rates were off by a mean factor of 18.1 in ωB97M-V, 19.8 in PBE0-D3(BJ) and 86.0 in r²SCAN-D4. As free-energy barriers, in ωB97M-V, 8 differences between them of over 0.2 eV (0.68 on average) were 29% off, and 100% had the right sign. So ωB97M-V missed our pass mark (tenfold, with differences under 50% off and 85% right in sign). No transition metal's rate was checked, nor the slowing at low pressure. These rates aren't in the simulation.", "NiCl2": {"fastest_at_400_°C": "NiCl2 → NiCl + Cl", "doubts": ["These are the rates of the route through single NiCl2 alone, and neither the vapour's rate nor a ceiling on it: at 300 °C it's mostly oligomers, which may decompose far faster by themselves."], "log10 of the calculated channels' forward rate per second at 200, 300 and 400 °C": {"ωB97M-V": [-29.8, -21.9, -16.8], "PBE0-D3(BJ)": [-31.4, -23.2, -17.9], "r²SCAN-D4": [-35.1, -26.2, -20.6], "ωB97M(2)": [-28.6, -20.9, -16.0], "CCSD(T)": [-32.5, -24.1, -18.7]}, "notes_on_the_results": {"doubts": ["The splitting of Ni2Cl4 isn't counted as decomposition. In ωB97M-V, under 0.1% of the formula units in 10 Pa are single NiCl2 at 100 °C, and 96.7% at 400 °C. The total lacks their reactions with each other, and the oligomers' own channels."]}}, "AlH3(N(CH3)3)": {"fastest_at_400_°C": "AlH3(N(CH3)3) → AlH3 + N(CH3)3", "log10 of a ceiling on the calculated channels' forward rate per second at 200, 300 and 400 °C": {"ωB97M-V": [2.3, 4.2, 5.3], "PBE0-D3(BJ)": [2.3, 4.2, 5.3], "r²SCAN-D4": [2.0, 4.1, 5.2], "ωB97M(2)": [2.2, 4.2, 5.3], "CCSD(T)": [2.1, 4.1, 5.3]}}}}, "simulated_growth": {"about": "Simulated every 25 °C. Growth is the metal's atoms a nm² in the last cycle, and counts from 0.15. It's unlimited, as in chemical vapour deposition, if it's over 30 or if a dose of the precursor by itself still deposits over a quarter as much after 200 to 1,900 s of it, on the shared steps, which lack any traps or routes that this cycle's add. That deposit may then still be changing, by tenfold or more. What one reactant deposits otherwise is named at about that share, and etching is a net loss of the metal. Such rates assume an endless supply of gas. Self-limited growth needn't be saturated, since the cycle may clear the residues that stop a reactant by itself. A window is where growth is self-limited, the metal's share of the deposit is within 9 at.% of the film's, the precursor doesn't go on depositing with its residues, and no foreign solid is named. One is named only if it's favoured at the end of every dose (in unlimited growth, of the precursor's), among the elements and the incomplete set of compounds, nearly all binary, that were calculated. The face also has to hold over one atom a nm² of each of its foreign elements, even if only in whole ligands, so a solid may be favoured within a window too. Of several, the one that gains most for each of its atoms is named, though another may be more stable. Where the cycles swing, and no solid passes that test in all of them, one that passes it in over half of them is named. All four functionals put every checked deposition from a halide, a carbonyl or RuO4 too far uphill, by about half of its enthalpy's mean size, so a lack of growth, or etching, may be false even where they agree.", "doubt": "For this halide the functionals may err downhill. rev-vdW-DF2's enthalpy of NiCl2(g) → Ni(s) + Cl2(g) at 25 °C is 0.29 eV, 63% under CCSD(T)'s 0.78 (which uses the metal's measured sublimation), and optB88-vdW's is near it. So their growth, above all by the precursor alone, may be false or begin too cold. Any metal from the precursor by itself grows at this compound face's rates, though it would soon cover the face, so such growth may be false. AlCl3 leaves as fast as its vapour pressure in the model allows at 50 to 75 °C in optB88-vdW. That rate is an upper bound, and the pressure can be several powers of ten off, so any etching, onset or end of growth there is unsure. In rev-vdW-DF2 NiCl2's dose is over 10,000 times its vapour pressure at 50 to 275 °C, so it would probably just condense there. The model doesn't let it, so any growth there may be false. In rev-vdW-DF2 at 75 to 400 °C a dose converts or removes nearly all of the main solid in the one layer within reach, so with a deeper reach it might go on. Near or below the simulated amounts of N*, DFT's layers rebuild the face or react, so their saturation is unsure, and a real face may go on reacting.", "rev-vdW-DF2": {"outcomes": {"50 °C": "growth; the co-reactant by itself, from the clean face, goes on depositing its own metal", "75 to 200 °C": "the cycles deposit an excess of the co-reactant's metal, off the film's composition; a dose converts or removes nearly all of the main solid within reach, so the amounts may depend on that assumed depth; the co-reactant by itself, from the clean face, goes on depositing its own metal", "225 to 250 °C": "unlimited growth, off the film's composition; a dose converts or removes nearly all of the main solid within reach, so the amounts may depend on that assumed depth", "275 to 300 °C": "unlimited growth, off the film's composition, with solid NiCl2 favoured; a dose converts or removes nearly all of the main solid within reach, so the amounts may depend on that assumed depth", "325 °C": "unlimited growth, off the film's composition; a dose converts or removes nearly all of the main solid within reach, so the amounts may depend on that assumed depth", "350 °C": "unlimited growth, off the film's composition; a dose converts or removes nearly all of the main solid within reach, so the amounts may depend on that assumed depth; the co-reactant by itself, from the clean face, goes on depositing its own metal", "375 to 650 °C": "unlimited growth, off the film's composition, with solid C favoured; a dose converts or removes nearly all of the main solid within reach, so the amounts may depend on that assumed depth; the co-reactant by itself, from the clean face, goes on depositing its own metal"}, "°C": [100, 150, 200, 250, 300, 350, 400], "Ni in a cycle": [23, 26, 28, 37, 36, 36, 40], "Al in a cycle": [600, 19000, 290000, 2700000, 11000000, 11000000, 270000], "Ni from the precursor alone": [-0.015, 0, 0.073, 0.23, 0.45, 1.9, 7.8], "atoms from AlH3(N(CH3)3) alone, in one dose after a long exposure of the clean face": [640, 20000, 70000, 0, 0.013, 58000, 310000], "still_changing_in_the_last_cycle": "375 °C", "where_the_layer_swings_from_cycle_to_cycle_so_that_the_last_ones'_mean_is_given": "50 °C"}, "r²SCAN+rVV10": {"outcomes": {"50 °C": "no growth of NiAl, with solid AlCl3 favoured", "75 °C": "no growth of NiAl", "100 °C": "self-limited growth, off the film's composition", "125 °C": "growth; the co-reactant by itself, from the clean face, goes on depositing its own metal", "150 °C": "growth, off the film's composition; a dose converts or removes nearly all of the main solid within reach, so the amounts may depend on that assumed depth; the co-reactant by itself, from the clean face, goes on depositing its own metal", "175 to 200 °C": "the cycles deposit an excess of the co-reactant's metal, off the film's composition; a dose converts or removes nearly all of the main solid within reach, so the amounts may depend on that assumed depth; the co-reactant by itself, from the clean face, goes on depositing its own metal", "225 to 250 °C": "unlimited growth, off the film's composition, with solid NiCl2 favoured; a dose converts or removes nearly all of the main solid within reach, so the amounts may depend on that assumed depth; the co-reactant by itself, from the clean face, goes on depositing its own metal", "275 to 300 °C": "unlimited growth, off the film's composition, with solid NiCl2 favoured; a dose converts or removes nearly all of the main solid within reach, so the amounts may depend on that assumed depth", "325 to 475 °C": "unlimited growth, off the film's composition; a dose converts or removes nearly all of the main solid within reach, so the amounts may depend on that assumed depth; the co-reactant by itself, from the clean face, goes on depositing its own metal", "500 to 650 °C": "unlimited growth, off the film's composition, with solid C favoured; a dose converts or removes nearly all of the main solid within reach, so the amounts may depend on that assumed depth; the co-reactant by itself, from the clean face, goes on depositing its own metal"}, "°C": [100, 150, 200, 250, 300, 350, 400], "Ni in a cycle": [4.8, 15, 24, 34, 37, 42, 42], "Al in a cycle": [2.9, 39, 1400, 23000, 230000, 1400000, 7800000], "Ni from the precursor alone": [0.02, -0.016, 0.026, 0, 0, 0, 0], "atoms from AlH3(N(CH3)3) alone, in one dose after a long exposure of the clean face": [0.88, 48, 1300, 6300, 0, 3400, 20000], "at_75_°C_where_the_cycles_give_no_growth": {"left_on_each_nm2": {"H*": 6.7, "NiCl2*": 5.3, "AlH3(N(CH3)3)*": 3.7}, "most_limiting_step": "AlH3(N(CH3)3)* → AlH3* + N(CH3)3*, in the dose and purge of AlH3(N(CH3)3). Its barrier on the bare face is 1.27 eV. Made ten times faster both ways, it raises the growth a few cycles later from 0.066 to 0.41, the most of 20 tried that pile up no residue. Over the last 20 of 200 more cycles the mean growth is 0.42 with that haste, and 0.066 without."}}, "optB88-vdW": {"outcomes": {"50 °C": "growth, with solid AlCl3 favoured; the co-reactant by itself, from the clean face, goes on depositing its own metal", "75 to 200 °C": "the cycles deposit an excess of the co-reactant's metal, off the film's composition; a dose converts or removes nearly all of the main solid within reach, so the amounts may depend on that assumed depth; the co-reactant by itself, from the clean face, goes on depositing its own metal", "225 °C": "unlimited growth, off the film's composition; a dose converts or removes nearly all of the main solid within reach, so the amounts may depend on that assumed depth", "250 to 275 °C": "unlimited growth, off the film's composition, with solid NiCl2 favoured; a dose converts or removes nearly all of the main solid within reach, so the amounts may depend on that assumed depth", "300 °C": "unlimited growth, off the film's composition, with solid NiCl2 favoured; a dose converts or removes nearly all of the main solid within reach, so the amounts may depend on that assumed depth; the co-reactant by itself, from the clean face, goes on depositing its own metal", "325 °C": "unlimited growth, off the film's composition, with solid AlN favoured; a dose converts or removes nearly all of the main solid within reach, so the amounts may depend on that assumed depth; the co-reactant by itself, from the clean face, goes on depositing its own metal", "350 to 650 °C": "unlimited growth, off the film's composition, with solid C favoured; a dose converts or removes nearly all of the main solid within reach, so the amounts may depend on that assumed depth; the co-reactant by itself, from the clean face, goes on depositing its own metal"}, "°C": [100, 150, 200, 250, 300, 350, 400], "Ni in a cycle": [23, 25, 28, 40, 32, 32, 35], "Al in a cycle": [590, 19000, 190000, 1300000, 140000, 11000, 150000], "Ni from the precursor alone": [-0.027, 0.02, 0.017, 0.076, 0.17, 0.64, 2.0], "atoms from AlH3(N(CH3)3) alone, in one dose after a long exposure of the clean face": [1200, 29000, 230000, 0, 14000, 30000, 150000], "still_changing_in_the_last_cycle": "275 to 350 °C"}, "RPBE": {"outcomes": {"50 to 125 °C": "the cycles deposit an excess of the co-reactant's metal, off the film's composition; a dose converts or removes nearly all of the main solid within reach, so the amounts may depend on that assumed depth; the co-reactant by itself, from the clean face, goes on depositing its own metal", "150 to 600 °C": "unlimited growth, off the film's composition; a dose converts or removes nearly all of the main solid within reach, so the amounts may depend on that assumed depth; the co-reactant by itself, from the clean face, goes on depositing its own metal", "625 to 650 °C": "the cycles deposit an excess of the co-reactant's metal, off the film's composition; a dose converts or removes nearly all of the main solid within reach, so the amounts may depend on that assumed depth; the co-reactant by itself, from the clean face, goes on depositing its own metal"}, "°C": [100, 150, 200, 250, 300, 350, 400], "Ni in a cycle": [26, 32, 35, 39, 37, 34, 34], "Al in a cycle": [880, 8200, 70000, 370000, 1000000, 2200000, 3700000], "Ni from the precursor alone": [0.023, 0.02, 0, -0.018, 0.0079, 0, 0], "atoms from AlH3(N(CH3)3) alone, in one dose after a long exposure of the clean face": [830, 8100, 70000, 370000, 1000000, 2200000, 3700000]}, "rev-vdW-DF2, if every adsorbate crowds every other": {"50 °C": "no growth of NiAl, with solid AlCl3 favoured; the co-reactant by itself, from the clean face, goes on depositing its own metal", "75 °C": "no growth of NiAl, with solid NiCl2 favoured; the co-reactant by itself, from the clean face, goes on depositing its own metal", "100 to 225 °C": "no growth of NiAl; the co-reactant by itself, from the clean face, goes on depositing its own metal", "250 to 375 °C": "the cycles deposit an excess of the co-reactant's metal, off the film's composition; a dose converts or removes nearly all of the main solid within reach, so the amounts may depend on that assumed depth; the co-reactant by itself, from the clean face, goes on depositing its own metal", "400 to 650 °C": "unlimited growth, off the film's composition; a dose converts or removes nearly all of the main solid within reach, so the amounts may depend on that assumed depth; the co-reactant by itself, from the clean face, goes on depositing its own metal"}, "rev-vdW-DF2, if a metal atom can join or leave the film with one halogen, as at a kink": {"50 °C": "growth; the co-reactant by itself, from the clean face, goes on depositing its own metal", "75 to 175 °C": "the cycles deposit an excess of the co-reactant's metal, off the film's composition; a dose converts or removes nearly all of the main solid within reach, so the amounts may depend on that assumed depth; the co-reactant by itself, from the clean face, goes on depositing its own metal", "200 °C": "unlimited growth, off the film's composition; a dose converts or removes nearly all of the main solid within reach, so the amounts may depend on that assumed depth; the co-reactant by itself, from the clean face, goes on depositing its own metal", "225 to 300 °C": "unlimited growth, off the film's composition, with solid NiCl2 favoured; a dose converts or removes nearly all of the main solid within reach, so the amounts may depend on that assumed depth", "325 °C": "unlimited growth, off the film's composition; a dose converts or removes nearly all of the main solid within reach, so the amounts may depend on that assumed depth", "350 °C": "unlimited growth, off the film's composition; a dose converts or removes nearly all of the main solid within reach, so the amounts may depend on that assumed depth; the co-reactant by itself, from the clean face, goes on depositing its own metal", "375 to 650 °C": "unlimited growth, off the film's composition, with solid C favoured; a dose converts or removes nearly all of the main solid within reach, so the amounts may depend on that assumed depth; the co-reactant by itself, from the clean face, goes on depositing its own metal"}}, "one_simulated_cycle": {"about": "The mean of the last 28 of the 100 cycles, which swing, of rev-vdW-DF2's simulation at 50 °C, on each nm². Only the largest amounts are given.", "doses": [{"dose": "NiCl2", "gases_given_off_less_taken_up": {"HCl(g)": 4.0, "[NiCl2]2(g)": -3.4, "H2(g)": 0.73, "N(CH3)3(g)": 0.58, "NiCl2(g)": 0.19, "AlH3(N(CH3)3)(g)": 0.17, "AlCl3(g)": 0.016}, "left_after_its_purge": {"H*": 6.2, "NiCl2*": 5.8, "AlCl3*": 1.6, "AlH3(N(CH3)3)*": 1.0, "Ni*": 0.9, "Al(N(CH3)3)*": 0.49}, "change_in_solids": {"NiAl(s)": -0.026}}, {"dose": "AlH3(N(CH3)3)", "gases_given_off_less_taken_up": {"H2(g)": 9.4, "AlH3(N(CH3)3)(g)": -9.2, "N(CH3)3(g)": 8.4, "HCl(g)": 2.2, "AlCl3(g)": 2.0, "AlHCl2(g)": 0.44, "NiCl2(g)": 0.013}, "left_after_its_purge": {"Cl*": 7.0, "H*": 6.8, "AlH3(N(CH3)3)*": 2.3, "AlH3Cl*": 0.44, "AlH3*": 0.37, "Al*": 0.36}, "change_in_solids": {"NiAl(s)": 6.5, "Ni3Al4(s)": 0.023}}]}, "simulated_window_up_to_400_°C": {"rev-vdW-DF2": "none", "r²SCAN+rVV10": "none", "optB88-vdW": "none", "RPBE": "none", "agreement": "No functional has one.", "rev-vdW-DF2, if every adsorbate crowds every other": "none", "rev-vdW-DF2, if the steps whose tops weren't found have no barrier": "none", "rev-vdW-DF2, if a metal atom can join or leave the film with one halogen, as at a kink": "none", "solids_within_a_cycle": "At 50 °C, in most or all of the last cycles, rev-vdW-DF2 favours solid AlCl3 after NiCl2, by 0.17 eV an atom. The model keeps such atoms on top, for another dose to remove, so a real film may be less pure, or that solid.", "self-limited growth, without the window's other conditions": {"rev-vdW-DF2": "none", "r²SCAN+rVV10": "100 °C", "optB88-vdW": "none", "RPBE": "none"}}}